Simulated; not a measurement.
{"formula": "Sc2Ti2O5Se2", "space_group": "I4/mmm", "property": "band gap", "method": {"name": "HSE06, without phonons or spin–orbit coupling, but for the values that name the coupling", "program": "dft", "known_error": "In our tests on 150 semiconductors to which it gave 1 to 4 eV, HSE06 missed the measured gap by 0.3 eV on average, and was up to about 1 eV too narrow in ionic ones."}, "notes": ["The change that spin–orbit coupling makes to the gap is from HSE06 made self-consistent with it.", "In our tests on 16 gaps under 4 eV, HSE06 with the coupling was 0.2 eV narrower than measured on average, and it can be 1 eV narrower in an ionic crystal."], "values": {"band_gap_eV": 1.29, "gap_type": "direct", "valence_top_at": "Γ", "conduction_bottom_at": "Γ", "least_direct_gap_eV": 1.29, "band_gap_with_spin_orbit_eV": 1.16, "least_direct_gap_with_spin_orbit_eV": 1.16}, "structure": {"cell": {"a": 3.654, "c": 25.48}, "sites": [["Sc", "4e", 0, 0, 0.3531], ["Ti", "4e", 0, 0, 0.0709], ["O", "2a", 0, 0, 0], ["O", "8g", 0, 0.5, 0.0921], ["Se", "4e", 0, 0, 0.1924]], "relaxed_in": "r²SCAN", "starting_structure": "a calculated one from the Alexandria database"}, "ground_state": {"method": "r²SCAN", "program": "dft", "energy_above_hull_meV_per_atom": 72, "band_gap_eV": 0.59, "magnetic_order": "none"}, "run_times": {"this_property": ["HSE06 single point with band energies (11 atoms, 144 k-points, bands at 1 k-point): 21 s on 16 vCPUs (AMD EPYC).", "r²SCAN+SOC single point with band energies (11 atoms, 81 k-points, with a search for the band edges over many further k-points): 12 s on 16 vCPUs (AMD EPYC).", "HSE06+SOC single point with band energies (11 atoms, 144 k-points, bands at 1 k-point): 96 s on 32 vCPUs (AMD EPYC).", "Together these used 60 vCPU-minutes."]}}